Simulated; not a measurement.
{"formula": "Rh4Zn3Sn", "space_group": "P4/mmm", "property": "plasma frequency and Fermi velocity", "method": {"name": "r²SCAN", "program": "The DFT code and BoltzTraP2 26.3.1", "known_error": "In our tests on 28 metals, its plasma frequencies missed the measured ones by 13% in the median and were mostly too high, most of all in the magnets Fe and FeSn, at 1.7 and 2.6 times the measured."}, "notes": ["BoltzTraP2 interpolated the bands from 180 irreducible k-points. The sums over the Fermi surface are at 300 K, without spin–orbit coupling. The plasma frequency is Drude's, unscreened. All electrons are taken to have one mean free path λ, which isn't calculated. Correlations that make electrons heavier are left out."], "structure": {"cell": {"a": 4.308, "c": 6.068}, "sites": [["Rh", "4i", 0, 0.5, 0.244], ["Zn", "1a", 0, 0, 0], ["Zn", "1b", 0, 0, 0.5], ["Zn", "1c", 0.5, 0.5, 0], ["Sn", "1d", 0.5, 0.5, 0.5]], "relaxed_in": "r²SCAN", "starting_structure": "a calculated one from the Open Quantum Materials Database"}, "values": {"plasma_frequency_eV": 5.57, "rms_fermi_velocity_1e5_m_per_s": 7.43, "resistivity_times_mean_free_path_1e-16_ohm_m2": 12.7, "lowest_plasma_frequency_eV": 5.26, "highest_plasma_frequency_eV": 5.71, "resistivity_times_mean_free_path_along_best_axis_1e-16_ohm_m2": 12.3, "resistivity_times_mean_free_path_along_worst_axis_1e-16_ohm_m2": 13.8}, "ground_state": {"method": "r²SCAN", "program": "dft", "energy_above_hull_meV_per_atom": 0, "magnetic_order": "none"}, "notes_on_the_results": {"notes": ["The plasma frequency is 5.71 eV in the ab plane and 5.26 along c, with a root mean square of 5.57. On their own k-mesh, these sums have 0.30 states per eV and atom at the Fermi level.", "The resistivity times λ is 12.3 × 10⁻¹⁶ Ω m² in the ab plane and 13.8 along c, with a harmonic mean of 12.7."]}, "run_times": {"this_property": ["r²SCAN single point with band energies, 2 runs (8 atoms, 392 k-points): 10 s (bands at 75 k-points) and 16 s (bands at 180 k-points) on 4 vCPUs (AMD EPYC).", "r²SCAN single point with band energies (8 atoms, 392 k-points, bands at 320 k-points): 10 s on 16 vCPUs (AMD EPYC).", "BoltzTraP2, band interpolation and Boltzmann transport, 2 runs (8 atoms, 7 bands): 16 s (75 irreducible k-points) and 16 s (180 irreducible k-points) on 4 vCPUs (AMD EPYC).", "Together these used 6.5 vCPU-minutes."]}}